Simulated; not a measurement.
{"series": "Al(CH3CH(CH2)CH3)* (CH3CH(CH2)CH3 is isobutyl, C4H9), on the clean faces of conductors", "what_changes": "the face", "about": "These values are gathered from the members' own records, and the series may have further members that aren't given here. A pair of members is compared in the methods that have both. The methods disagree on it if two put it in opposite orders, each by more than any stated margin, and it's otherwise too close to tell if one is within that margin. Signs are counted likewise. A percentage is null where the mean size is within the margin. Agreement between methods doesn't show that they're right.", "quantities": [{"quantity": "the energy of Al(solid) + 4 CH4(g) → Al(CH3CH(CH2)CH3)* + 3.5 H2(g), in eV", "methods_and_checks": ["Plane-wave PAW DFT. rev-vdW-DF2 made the structures and vibrations, from starts that learned potentials proposed, and r²SCAN+rVV10, optB88-vdW and RPBE are single points on those structures. optB88-vdW is close kin to rev-vdW-DF2, so their agreement shows little, and RPBE has no dispersion, so it binds large fragments too weakly. A star marks what is adsorbed. Each fragment is alone in its cell on a clean face, where a film that grows is crowded and rough. Energies are electronic, with no zero-point energy unless they say so. Against 9 binding energies of H, O and small molecules on Ru, Rh and Ir, derived from measurements, the mean absolute error was 0.33 eV (29% of the mean size) in rev-vdW-DF2, 0.49 (43%) in r²SCAN+rVV10, 0.33 (29%) in optB88-vdW and 0.29 (25%) in RPBE. In rev-vdW-DF2, all of them were too strong. RPBE's error is mostly that of NH₃ and two alkanes, which it binds too weakly or not at all. In rev-vdW-DF2, 7 differences between them of over 0.2 eV (0.61 on average) were 25% off, and 100% had the right sign. So rev-vdW-DF2 missed our pass mark (0.2 eV and 25%, with differences under 50% off and 85% right in sign). Trends between faces are barely tested. No measured case had a halogen, a precursor or a large ligand, or was on Mo or a compound. In all 26 whole reactions that were checked against tabulated enthalpies (of metal halides, carbonyls and RuO₄), all four methods put the way from the gaseous precursor to the film too far uphill, by a mean 1.6 to 1.9 eV a molecule (47% to 57% of the mean size). Their spread doesn't show this error, and how it's shared among the steps is unknown."], "members": [{"member": "Al₃Sc(111)", "rev-vdW-DF2": 1.82, "r²SCAN+rVV10": 2.05, "optB88-vdW": 1.67, "RPBE": 2.89}, {"member": "Al₃Ta(110)", "rev-vdW-DF2": 2.38, "r²SCAN+rVV10": 2.69, "optB88-vdW": 2.28, "RPBE": 3.42}, {"member": "Al₃Ti(110)", "rev-vdW-DF2": 1.78, "r²SCAN+rVV10": 2.05, "optB88-vdW": 1.69, "RPBE": 2.81}, {"member": "CoAl(110)", "rev-vdW-DF2": 0.87, "r²SCAN+rVV10": 1.06, "optB88-vdW": 0.75, "RPBE": 1.93}, {"member": "D0₂₃-ZrAl₃(110)", "rev-vdW-DF2": 1.97, "r²SCAN+rVV10": 2.31, "optB88-vdW": 1.88, "RPBE": 2.98}, {"member": "IrAl(110)", "rev-vdW-DF2": 0.51, "r²SCAN+rVV10": 0.63, "optB88-vdW": 0.4, "RPBE": 1.55}, {"member": "NiAl(100)", "rev-vdW-DF2": 1.24, "r²SCAN+rVV10": 1.57, "optB88-vdW": 1.06, "RPBE": 2.11}, {"member": "NiAl(110)", "rev-vdW-DF2": 1.49, "r²SCAN+rVV10": 1.67, "optB88-vdW": 1.37, "RPBE": 2.5}, {"member": "Ni₂Al₃(10-11)", "rev-vdW-DF2": 1.71, "r²SCAN+rVV10": 2.01, "optB88-vdW": 1.54, "RPBE": 2.69}, {"member": "RhAl(110)", "rev-vdW-DF2": 0.86, "r²SCAN+rVV10": 1.05, "optB88-vdW": 0.73, "RPBE": 1.92}, {"member": "RuAl(100)", "rev-vdW-DF2": 2.86, "r²SCAN+rVV10": 3.35, "optB88-vdW": 2.75, "RPBE": 3.97}, {"member": "RuAl(110)", "rev-vdW-DF2": 0.84, "r²SCAN+rVV10": 1.02, "optB88-vdW": 0.72, "RPBE": 1.97}, {"member": "γ-TiAl(110)", "rev-vdW-DF2": 1.5, "r²SCAN+rVV10": 1.74, "optB88-vdW": 1.4, "RPBE": 2.53}, {"member": "η₂-CuAl(001)", "rev-vdW-DF2": 2.09, "r²SCAN+rVV10": 2.57, "optB88-vdW": 1.88, "RPBE": 3.08}, {"member": "θ-CuAl₂(001)", "rev-vdW-DF2": 2.21, "r²SCAN+rVV10": 2.49, "optB88-vdW": 2.09, "RPBE": 3.17}, {"member": "θ-CuAl₂(101)", "rev-vdW-DF2": 1.98, "r²SCAN+rVV10": 2.17, "optB88-vdW": 1.92, "RPBE": 2.92}], "agreement": {"margin": 0.05, "all methods but RPBE": {"on_each_member's_sign": {"agree": 16, "disagree": 0}, "on_each_pair's_order": {"agree": 109, "disagree": 1, "too_close_to_tell": 10}}, "all methods": {"on_each_member's_sign": {"agree": 16, "disagree": 0}, "on_each_pair's_order": {"agree": 108, "disagree": 1, "too_close_to_tell": 11}}, "r²SCAN+rVV10 against rev-vdW-DF2": {"on_each_member's_sign": {"agree": 16, "disagree": 0}, "on_each_pair's_order": {"agree": 111, "disagree": 1, "too_close_to_tell": 8}, "mean_difference": 0.27, "mean_absolute_difference_as_percent_of_the_mean_size": 16.5, "mean_absolute_difference_in_changes_between_members_as_percent_of_their_mean_size": 15.7}, "optB88-vdW against rev-vdW-DF2": {"on_each_member's_sign": {"agree": 16, "disagree": 0}, "on_each_pair's_order": {"agree": 112, "disagree": 0, "too_close_to_tell": 8}, "mean_difference": -0.124, "mean_absolute_difference_as_percent_of_the_mean_size": 7.6, "mean_absolute_difference_in_changes_between_members_as_percent_of_their_mean_size": 5.6}, "RPBE against rev-vdW-DF2": {"on_each_member's_sign": {"agree": 16, "disagree": 0}, "on_each_pair's_order": {"agree": 113, "disagree": 0, "too_close_to_tell": 7}, "mean_difference": 1.02, "mean_absolute_difference_as_percent_of_the_mean_size": 62.5, "mean_absolute_difference_in_changes_between_members_as_percent_of_their_mean_size": 9.8}}}]}